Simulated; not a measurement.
{"film": "amorphous In–Ga–Zn oxide (In:Ga:Zn = 1:1:2)", "defect": "one added H", "method": "Plane-wave PAW DFT in VASP 6.6.1, with the potentials In_d, Ga_d_GW, Zn, O and H, at 450 eV, in a periodic amorphous cell of about 72 metal atoms, made self-consistent at the one k-point (¼, ¼, ¼). Each run begins with a rough one in PBEsol, which in a charged cell gives a BRMIX warning, as it starts from neutral atoms. Every run is a single point at a structure that r²SCAN relaxed in our DFT code, in a cell that a learned potential had quenched. A defect's structure is a minimum from a search about one site. It needn't be the lowest there, nor its charge the stable one. The cell has one defect for about 100 O, and a uniform background cancels any charge. Its O are matched to the perfect film's by the least movement, which also names any vacant site, and a distance from the defect is from the nearest of that site and its H. r²SCAN and LAK are meta-GGAs, and HSE06 is a screened hybrid. A shift is a core electron's binding energy, as XPS sees it, less its element's mean in the perfect cell. An initial-state shift has no hole, and is that of the depth of r²SCAN's 1s level, for the metals too. A shift with the hole comes from the cost in total energy of taking an electron from one atom's O 1s, In 3d, Ga 2p or Zn 2p shell and out of the cell, while the valence electrons relax, without spin, and the atoms and the other core electrons are held. That cost less the 1s level's depth is set against its mean over eight O, or two atoms of that metal, drawn at random from the perfect cell, and the difference is added to the initial-state shift. A defect's cell is aligned with the perfect one on the levels of the half of the atoms that lie furthest from the defect. The atoms described are any hydroxyl's O, the nearest metal to any H on metal and, where electrons are trapped, the nearby metal or pair of metals whose spheres gain most s electrons in r²SCAN. Beside an H, those must also match the metals that hold the electrons in our DFT code. If that leaves no O or no metal, the most changed one is added, which is that within 4 Å whose 1s level the defect moves most, up or down. In, Ga and Zn count as bonded to O within 2.65, 2.35 and 2.5 Å, and to H within 2.45, 2.2 and 2.25, and H to O within 1.3.", "film's_making": "The film is modelled by 8 cubic, periodic and stoichiometric cells of 162 atoms, with no surface and no hydrogen of their own. A learned potential cooled each from a melt, at 30 K/ps from 1,900 to 700 K, at no pressure. Most compositions were cooled more slowly, but those like this one then tend to crystallise. r²SCAN relaxed the cells to zero pressure, though a cube keeps a shear stress of about 1 GPa, and aged them: it put a vacancy (neutral, and +2) or a proton at each O, or a hydride beside each metal atom, relaxed, undid that and relaxed again, and kept any form that was over 0.04 eV lower with no O–O or metal–metal bond. A wider search can still find lower ones. A sputtered or ALD film isn't made so, and its structure may differ.", "known_errors": "An initial-state shift can have the wrong sign beside a defect: in our first 450 or so defects, r²SCAN's hole added 0.4 to 1.0 eV at a hydroxyl, and took 0.3 to 1.0 eV from a metal with trapped electrons, 0.2 ± 0.1 from a hydride's metal and 0.1 ± 0.2 from an O beside a vacancy. Beside a charged defect that was alone, with no free carriers, the shifts would be roughly 0.2 eV higher for each positive charge and lower for each negative one, which can be 100% of them, and that isn't added. The few drawn atoms leave the zero of the shifts with a hole unsure by about 0.04 eV, or 8% of a shift of 0.5 eV. In five defects' cells, a cutoff of 600 eV or four k-points moved r²SCAN's shifts by at most 0.01 eV, or 2% of their mean size. Between gases, such shifts were within about 5% of those of PySCF with all electrons, though each metal had only two or three gases. No larger cell was tried, and no second code has repeated a film.", "lab_check": "Against hydroxyls' measured O 1s shifts in eight crystalline hydroxides and oxyhydroxides, r²SCAN's were 14% (0.16 eV) off on average, mostly too small, which passes our bar of 25%. LAK's and HSE06's were 12% off. In amorphous InGaZnO₄, ZnGa₂O₄ and ZnAl₂O₄, seven separations of O 1s from a metal's line, less the same in that metal's own oxide, were 92% (0.23 eV) off in r²SCAN, which misses that bar, though the sources themselves scatter by 0.1 to 0.3 eV. The shifts of metal–metal bonds in GaSe and InSe had the right sign and were 33% too small, but are too few for a test. No shift at a vacancy or a hydride was checked.", "series": "XPS shifts: added H atoms in amorphous In–Ga–Zn oxide (In:Ga:Zn = 1:1:2)", "cell": {"name": "cell 3, site 122", "atoms_with_no_defect": "In18 Ga18 Zn36 O90", "side_Å": 12.61, "film's_density_g/cm³": 5.67}, "charge": "+1", "hydrogen_is": "a hydroxyl", "atoms_within_4_Å_of_the_defect_or_described_below,_by_their_numbers_in_this_cell,_xyz_in_Å": "H 162: 0.00 0.00 0.00; O 112: -0.12 0.84 -0.47; O 150: -2.07 -0.80 0.37; Ga 31: -1.72 1.34 0.56; Zn 68: -0.29 -0.08 -2.35; Zn 46: 1.64 1.91 0.32; Zn 55: 1.48 -1.37 1.64; O 141: 1.73 0.63 1.84; O 79: -0.39 -1.93 -1.82; O 122: -1.22 0.85 2.33; O 156: 0.52 -2.84 0.90; In 17: -1.39 -2.73 -0.12; O 157: 3.13 1.09 -0.69; Zn 62: 0.50 0.85 3.28; O 138: 1.50 -0.41 -3.16; Zn 67: 2.32 1.22 -2.48; In 15: -2.64 -0.74 2.42; O 155: -1.68 3.20 0.72; O 74: 0.72 2.48 -2.67; O 80: -2.20 2.57 -1.96; O 73: 0.70 -1.25 3.65; O 94: -3.64 1.34 0.75; O 97: 3.46 -1.22 1.49", "atoms": [{"line": "O 1s of atom 112", "is": "a hydroxyl's O", "neighbours_(and_how_many_O_each_metal_has)": "Ga at 1.97 Å (5 O), Zn at 2.10 Å (4 O), Zn at 2.21 Å (4 O); H at 0.971 Å", "from_the_defect_Å": 0.97, "in_the_perfect_film": "Ga at 1.84 Å (5 O), Zn at 1.91 Å (4 O), Zn at 1.97 Å (4 O)", "moved_from_there_Å": 0.09, "initial-state_shift_in_r²SCAN_eV": 1.44, "of_which_the_change_from_the_perfect_film_eV": 2.12, "shift_with_the_hole_eV": {"r²SCAN": 2.09, "LAK": 2.22, "HSE06": 2.16}}, {"line": "Ga 2p of atom 31", "is": "the most changed metal within 4 Å", "neighbours": "O at 1.87, 1.90, 1.93, 1.97 and 2.18 Å; nearest metal In at 2.94 Å", "from_the_defect_Å": 2.25, "in_the_perfect_film": "O at 1.84, 1.91, 1.91, 2.01 and 2.19 Å; nearest metal In at 2.94 Å", "moved_from_there_Å": 0.15, "initial-state_shift_in_r²SCAN_eV": 0.2, "of_which_the_change_from_the_perfect_film_eV": 0.56, "shift_with_the_hole_eV": {"r²SCAN": 0.19, "LAK": 0.19, "HSE06": 0.19}}], "other_atoms_within_4_Å": {"columns": "the atom (and its neighbours), its distance from the defect in Å, its initial-state shift in r²SCAN, and the change in that from the perfect film, in eV", "rows": ["O 150 (In2GaZn) 2.25 -0.12 0.20", "Zn 68 (4 O) 2.36 0.31 0.46", "Zn 46 (4 O) 2.54 0.01 0.54", "Zn 55 (4 O) 2.60 0.72 0.15", "O 141 (GaZn3) 2.60 0.13 0.21", "O 79 (In2GaZn) 2.68 0.16 0.08", "O 122 (InGaZn2) 2.76 -0.25 0.14", "O 156 (In2Zn) 3.02 0.07 0.01", "In 17 (5 O) 3.06 0.21 0.09", "O 157 (Zn4) 3.39 -0.03 0.15", "Zn 62 (4 O) 3.42 0.29 0.11", "O 138 (InZn3) 3.52 -0.11 0.17", "Zn 67 (4 O) 3.61 -0.52 0.08", "In 15 (5 O) 3.66 0.05 0.13", "O 155 (InGaZn2) 3.69 -0.39 0.18", "O 74 (GaZn2) 3.71 -0.51 0.15", "O 80 (Ga2Zn) 3.90 -0.09 0.15", "O 73 (GaZn3) 3.92 0.58 0.14", "O 94 (In2GaZn) 3.96 -0.43 0.16", "O 97 (GaZn3) 3.96 -0.07 0.10"]}, "initial-state_shifts_in_r²SCAN_of_the_cell's_89_O_other_than_a_hydroxyl's": {"mean_change_from_the_perfect_film_of_the_13_within_4_Å_eV": 0.14, "greatest_eV": {"here": 0.87, "at_the_same_sites_in_the_perfect_film": 0.84}, "number_over_+0.8_eV": {"here": 1, "at_the_same_sites_in_the_perfect_film": 1}}, "rough_addition_to_the_shifts_beside_the_defect_if_it_were_alone,_with_no_background_or_free_carriers,_as_a_point_charge_in_the_film's_calculated_static_permittivity_eV": 0.23, "mean_seconds_for_one_hole_on_16_vCPUs,_with_the_last_two_starting_from_r²SCAN's_orbitals": {"the start in PBEsol": 184, "r²SCAN": 348, "LAK": 368, "HSE06": 1818}, "run_times": ["r²SCAN ground state, with core levels and field gradients, in VASP, 2 runs (162 to 163 atoms): 491 to 532 s each on 16 vCPUs (AMD EPYC, Intel Xeon).", "single points with a core hole in r²SCAN, then LAK, then HSE06, in VASP, 2 runs (163 atoms): 2,503 to 2,937 s each on 16 vCPUs (Intel Xeon).", "LAK ground state, with core levels and field gradients, in VASP (163 atoms): 936 s on 16 vCPUs (AMD EPYC).", "HSE06 ground state, with core levels and field gradients, in VASP (163 atoms): 2,822 s on 16 vCPUs (AMD EPYC)."]}